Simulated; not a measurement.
{"formula": "MgCoF5", "space_group": "C2/c", "property": "relaxed structure and formation energy", "method": {"name": "r²SCAN+U (U = 2.3 eV on Co)", "program": "dft", "known_error": "On oxides and halides with a U in our tests, it missed measured formation enthalpies by 0.03 eV per atom and volumes by 1% on average. Its competing phases and elements may have used any of our builds. Put on one zero, their energies agreed within 0.13 meV per atom in nine of ten, but about one magnetic run in fifty ended in another state."}, "notes": ["A learned potential took the relaxation's first steps, and DFT finished it. No distortion of lower symmetry was looked for, except any that an order of spins or orbitals brings, so the crystal may be unstable against one.", "The hull is built from a list of measured and predicted phases of these elements, in the same method. Most of those were relaxed by a learned potential and then loosely by DFT, which in a few left the potential's cell as it was.", "The energies of the metals with a U, and of O₂, F₂ and Cl₂, each have a shift that is fitted to measured formation enthalpies.", "In our tests on fluorides of Cr and Co, the method favoured the metal's higher valence by about 0.2 eV per metal atom, which bears on the energy above the hull.", "A label such as F1 counts that element's sites, in the structure's order.", "The formation energy is relative to hcp Mg, Co's fitted energy and F₂'s fitted energy.", "Its gap is called direct or indirect in the zone of the magnetic cell, which is twice as large as the crystal's primitive cell and folds its bands.", "In our tests on five chlorides and bromides, the gap in r²SCAN with a U was up to 1.5 eV too narrow. We have tested no fluoride, whose gap may be several eV too narrow.", "r²SCAN+U can choose the wrong magnetic order, or give one to a crystal that really has none."], "caution": "Some of these results are doubtful; see the notes after them.", "structure": {"cell": {"a": 8.385, "b": 6.11, "c": 7.275, "beta": 116.06}, "sites": [["Mg", "4e", 0, 0.4682, 0.25], ["Co", "4a", 0, 0, 0], ["F", "4e", 0, 0.1259, 0.25], ["F", "8f", 0.0223, 0.3072, 0.955], ["F", "8f", 0.2413, 0.0366, 0.6326]], "relaxed_in": "r²SCAN+U (U = 2.3 eV on Co)", "before_relaxation": {"source": "a calculated one from the Materials Project", "space_group": "C2/c", "cell": {"a": 8.488, "b": 6.183, "c": 7.37, "beta": 115.93}, "sites": [["Mg", "4e", 0, 0.4707, 0.25], ["Co", "4a", 0, 0, 0], ["F", "4e", 0, 0.1294, 0.25], ["F", "8f", 0.012, 0.3066, 0.9511], ["F", "8f", 0.2404, 0.0235, 0.6257]]}}, "values": {"formation_energy_eV_per_atom": -2.831, "energy_above_hull_meV_per_atom": 37, "band_gap_eV": 2.54, "gap_is_direct": false, "least_direct_gap_eV": 2.55, "density_g_per_cm3": 3.54, "volume_Å3_per_atom": 11.96, "magnetic_order": "antiferromagnetic", "kind_of_order_is_decided_in_this_method": true, "net_moment_μB_per_formula_unit": 0.0, "dimensions_of_bonding": 3, "is_polar": false, "nearest_neighbours_Å": {"Co–F": 1.83, "Mg–F": 1.95}, "neighbours": {"Mg": "7 F (5 at 1.95 to 2.09 and 2 at 2.44 Å) [distorted MgF₇ pentagonal bipyramid]", "Co": "6 F (2 at 1.83, 2 at 1.93 and 2 at 1.97 Å) [CoF₆ octahedron, angles 79 to 101°]", "F1": "2 Co at 1.97 Å and 1 Mg at 2.09 Å", "F2": "1 Co at 1.93 Å and 2 Mg at 1.97 and 2.44 Å", "F3": "1 Co at 1.83 Å and 1 Mg at 1.95 Å"}, "shortest_distances_of_other_pairs_Å": {"Mg–Co": 3.39, "Co–Co": 3.64, "Mg–Mg": 3.66}, "lowest_mixture_of_other_formulas": [{"formula": "CoF3", "space_group": "C2/c", "share_of_atoms": 0.571, "formation_energy_eV_per_atom": -2.131}, {"formula": "MgF2", "space_group": "P4_2/mnm", "share_of_atoms": 0.429, "formation_energy_eV_per_atom": -3.849, "structure_is_from": "the Materials Project"}], "energy_above_that_mixture_meV_per_atom": 37}, "notes_on_the_results": {"notes": ["Through its 7 F, Mg shares edges with 2 Mg and 2 Co, and corners with 4 Co. Through its 6 F, Co shares edges with 2 Mg, and corners with 4 Mg and 2 Co (Co–F–Co 134°).", "Another structure of this formula, one built by analogy with a form of ZnCoF₅, in space group P-1, lies 2 meV per atom below the crystal, which counts as a tie, and has nearly the same volume.", "Occupations of the d shells' natural orbitals, out of 1 for each spin, with U = 2.3 eV on Co: Co, majority 1.00, 0.99 × 4 and minority 1.00, 0.29, 0.18, 0.13, 0.12.", "The electrons with a U may settle in several states, and this is the lowest that a search found in this cell."]}, "run_times": {"relaxation_and_ground_state": ["r²SCAN+U single point, 15 runs: from 5 s (14 atoms, 45 k-points, light settings) to 67 s (14 atoms, 300 k-points) on 4 vCPUs, summing to 4.9 min.", "r²SCAN+U single point, 5 runs (spin-polarised): from 6 s (28 atoms, 18 k-points, light settings) to 20 s (14 atoms, 245 k-points) on 16 vCPUs, summing to 55 s.", "r²SCAN+U single point (28 atoms, 144 k-points, spin-polarised): 4 s on one H100 GPU.", "r²SCAN+U search for the lowest filling of the orbitals, 3 runs (spin-polarised, light settings): from 19 s to 47 s (both of those: 14 atoms, 16 k-points) on 4 vCPUs, summing to 89 s.", "r²SCAN+U relaxation, 2 runs (14 atoms, 60 k-points): 12 s (6 steps) and 17 s (spin-polarised, 5 steps) on 4 vCPUs.", "r²SCAN+U relaxation (14 atoms, 128 k-points, spin-polarised, 8 steps): 16 s on 16 vCPUs (AMD EPYC).", "r²SCAN+U single point with band energies (28 atoms, 144 k-points, bands at 115 k-points, spin-polarised): 5 s on one H100 GPU.", "r²SCAN+U single point with band energies (28 atoms, 144 k-points, bands at 29 k-points, spin-polarised): 38 s on 16 vCPUs (AMD EPYC).", "Together these used 57 vCPU-minutes and 8 s of an H100."]}}